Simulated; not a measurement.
{"formula": "Ca2Sn2Se5", "space_group": "Cmc2_1", "property": "Mössbauer parameters", "of": {"nucleus": "119Sn"}, "method": {"name": "r²SCAN+rVV10", "program": "dft", "known_error": "In our tests its isomer shifts missed 27 measured ones by 0.12 mm/s on average, and its splittings were typically a quarter off, and too large for tin(II)."}, "notes": ["The parameters are for atoms at rest. Velocities are for the γ ray of 23.87 keV. The splitting has the sign of eQVzz, for the excited level's tabulated quadrupole moment Q of −132 mb (Stone, IAEA, INDC(NDS)-0833, 2021). A site's number counts its element's sites in the structure's order.", "The isomer shift is against CaSnO₃ or SnO₂, from the density at the nucleus by a straight line that is fitted to the measured shifts of 27 sites. How well it ranks similar crystals hasn't been tested.", "Spin–orbit coupling is left out, which can move the gradients at and beside Sn. In our tests it moved some heavy elements' by next to nothing, and Bi's in Bi₂Se₃ by over half."], "caution": "The crystal's structure or ground state is in some doubt; see the notes after the results.", "structure": {"cell": {"a": 4.035, "b": 19.067, "c": 12.669}, "sites": [["Ca", "4a", 0, 0.1253, 0], ["Ca", "4a", 0, 0.1376, 0.3435], ["Sn", "4a", 0, 0.2086, 0.6357], ["Sn", "4a", 0, 0.4529, 0.2449], ["Se", "4a", 0, 0.0281, 0.6182], ["Se", "4a", 0, 0.2833, 0.9807], ["Se", "4a", 0, 0.334, 0.3321], ["Se", "4a", 0, 0.3507, 0.6672], ["Se", "4a", 0, 0.4732, 0.9068]], "relaxed_in": "r²SCAN+rVV10", "starting_structure": "a calculated one from the Open Quantum Materials Database"}, "values": {"sites": {"Sn1": {"isomer_shift_mm_per_s": 3.65, "quadrupole_splitting_mm_per_s": 0.6, "Vzz_1e21_V_per_m2": -7.13, "asymmetry": 0.2, "Vzz_axis": "at 23° to its shortest bond (to Se)"}, "Sn2": {"isomer_shift_mm_per_s": 1.7, "quadrupole_splitting_mm_per_s": -0.57, "Vzz_1e21_V_per_m2": 6.24, "asymmetry": 0.77, "Vzz_axis": "along a"}}, "mean_isomer_shift_mm_per_s": 2.67}, "ground_state": {"method": "r²SCAN+rVV10", "program": "dft", "energy_above_hull_meV_per_atom": 96, "magnetic_order": "none"}, "notes_on_the_results": {"notes": ["By Löwdin's projections, Sn1's valence shell holds 1.87 s and 1.76 p electrons, of which the p orbital along the axis of Vzz holds 0.63 electrons, and the two across it 0.57 each on average; Sn2's valence shell holds 1.29 s and 2.10 p electrons, of which the p orbital along the axis of Vzz holds 0.70 electrons, and the two across it 0.70 each on average. These counts move charge from anions to cations, so they compare only between sites with like neighbours, and to about 0.03 electron. In our tests an imbalance of under 0.2 electron followed the gradient poorly. In a few test crystals an s electron was worth about +3.6 mm/s of shift, and a p electron −0.4.", "The remaining notes are on the crystal's structure and ground state.", "In r²SCAN+rVV10, a gap as narrow as this crystal's is often half the real one, or less."]}, "run_times": {"this_property": ["r²SCAN+rVV10 single point with electric field gradients (18 atoms, 80 k-points): 14 s on 16 vCPUs (AMD EPYC).", "r²SCAN+rVV10 single point (18 atoms, 80 k-points): 35 s on 16 vCPUs (Intel Xeon).", "Together these used 13 vCPU-minutes."]}}